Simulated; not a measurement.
{"series": "Core levels of the products of the adsorption of fluorinating gases on β-Si₃N₄(0001) with 6.0 NH₂ and 6.0 NH per nm²", "what_changes": "the gas", "about": "These values are gathered from the members' own records, and the series may have further members that aren't given here. A pair of members is compared in the methods that have both. The methods disagree on it if two put it in opposite orders, each by more than any stated margin, and it's otherwise too close to tell if one is within that margin. Signs are counted likewise. A percentage is null where the mean size is within the margin. Agreement between methods doesn't show that they're right.", "quantities": [{"quantity": "F 1s binding energy from the clean face's vacuum level, in eV", "methods_and_checks": ["Plane-wave PAW DFT in VASP 6.6.1, as the difference of total energies with and without a core hole, corrected on a surface for the hole's periodic images. Each functional takes the same structure, which r²SCAN+rVV10 in our DFT code relaxed, mostly from a learned potential's proposal. Each element's binding energies are tied to one measured line, so the functionals' agreement on their size shows little, and it's their changes between members that test them. The runs have a frozen core, and on our test molecules r²SCAN's 2p shifts of Al, Si, P and S were on average 6 to 7% larger than all-electron PySCF's, by up to 0.6 eV, and some metals' were off by as large a share or more. A small shift whose initial- and final-state parts nearly cancel can be off by a larger one. A member with unlike atoms of an element gives the sort that its note names. Unless the quantity names an element, that atom can be of another element from one member to the next, as the one that binds comes first. Outside metals each face has its own zero, its vacuum level, so a change of binding energy between faces includes that of their potentials, and spectra wouldn't show it as it stands. Members can differ in their site and coverage, and their own records have the known errors."], "members": [{"member": "F2", "note": "1s of F, bonded to Si of the surface; its sort is unchecked against measurements", "r²SCAN": 689.93, "HSE06": 689.82, "PBEsol": 689.86}, {"member": "ClF3", "note": "1s of F, bonded to N of the surface; its own record has a doubt; its sort is unchecked against measurements. Its energy was slow to settle, probably as electrons drifted into a level that the hole pulls down, so every functional's value may include some or all of that transfer. Its values, but for PBEsol's, are from a second start, which stops sooner, with less transfer of electrons, and where a transfer is real the first may be the better.", "HSE06": 690.94, "PBEsol": 690.6}, {"member": "XeF2", "note": "1s of F, bonded to Si of the surface; its sort is unchecked against measurements", "r²SCAN": 689.67, "HSE06": 689.58, "PBEsol": 689.63}]}, {"quantity": "shift of the named atom's line from the free molecule's, in eV", "methods_and_checks": ["Plane-wave PAW DFT in VASP 6.6.1, as the difference of total energies with and without a core hole, corrected on a surface for the hole's periodic images. Each functional takes the same structure, which r²SCAN+rVV10 in our DFT code relaxed, mostly from a learned potential's proposal. Each element's binding energies are tied to one measured line, so the functionals' agreement on their size shows little, and it's their changes between members that test them. The runs have a frozen core, and on our test molecules r²SCAN's 2p shifts of Al, Si, P and S were on average 6 to 7% larger than all-electron PySCF's, by up to 0.6 eV, and some metals' were off by as large a share or more. A small shift whose initial- and final-state parts nearly cancel can be off by a larger one. A member with unlike atoms of an element gives the sort that its note names. Unless the quantity names an element, that atom can be of another element from one member to the next, as the one that binds comes first. Outside metals each face has its own zero, its vacuum level, so a change of binding energy between faces includes that of their potentials, and spectra wouldn't show it as it stands. Members can differ in their site and coverage, and their own records have the known errors."], "members": [{"member": "F2", "note": "1s of F, bonded to Si of the surface; counted from free F2's F bonded to F; its sort is unchecked against measurements", "r²SCAN": -6.82, "HSE06": -6.91, "PBEsol": -6.98}, {"member": "ClF3", "note": "1s of F, bonded to N of the surface; counted from free ClF3's F bonded to Cl (the mean of 3 such atoms, at 693.16 eV in r²SCAN, which lie from 692.35 to 694.77); its own record has a doubt; its sort is unchecked against measurements. Its energy was slow to settle, probably as electrons drifted into a level that the hole pulls down, so every functional's value may include some or all of that transfer. Its values, but for PBEsol's, are from a second start, which stops sooner, with less transfer of electrons, and where a transfer is real the first may be the better.", "HSE06": -2.17, "PBEsol": -2.57}, {"member": "XeF2", "note": "1s of F, bonded to Si of the surface; counted from free XeF2's F bonded to Xe; its sort is unchecked against measurements", "r²SCAN": -1.67, "HSE06": -1.64, "PBEsol": -1.84}]}, {"quantity": "shift from the substrate's own line, of a surface atom that the species has changed, in eV", "methods_and_checks": ["Plane-wave PAW DFT in VASP 6.6.1, as the difference of total energies with and without a core hole, corrected on a surface for the hole's periodic images. Each functional takes the same structure, which r²SCAN+rVV10 in our DFT code relaxed, mostly from a learned potential's proposal. Each element's binding energies are tied to one measured line, so the functionals' agreement on their size shows little, and it's their changes between members that test them. The runs have a frozen core, and on our test molecules r²SCAN's 2p shifts of Al, Si, P and S were on average 6 to 7% larger than all-electron PySCF's, by up to 0.6 eV, and some metals' were off by as large a share or more. A small shift whose initial- and final-state parts nearly cancel can be off by a larger one. A member with unlike atoms of an element gives the sort that its note names. Unless the quantity names an element, that atom can be of another element from one member to the next, as the one that binds comes first. Outside metals each face has its own zero, its vacuum level, so a change of binding energy between faces includes that of their potentials, and spectra wouldn't show it as it stands. Members can differ in their site and coverage, and their own records have the known errors."], "members": [{"member": "F2", "note": "2p3/2 of surface Si bonded to 3 N, and to F of the species; its sort is unchecked against measurements", "r²SCAN": 0.74, "HSE06": 0.75, "PBEsol": 0.7}, {"member": "ClF3", "note": "1s of surface N bonded to 2 H and Si, and to F of the species; its own record has a doubt; its sort is unchecked against measurements. Its energy was slow to settle, probably as electrons drifted into a level that the hole pulls down, so every functional's value may include some or all of that transfer. Its values, but for PBEsol's, are from a second start, which stops sooner, with less transfer of electrons, and where a transfer is real the first may be the better.", "r²SCAN": 5.71, "HSE06": 6.0, "PBEsol": 5.33}, {"member": "XeF2", "note": "2p3/2 of surface Si bonded to 3 N, and to F of the species; its sort is unchecked against measurements", "r²SCAN": 0.91, "HSE06": 0.95, "PBEsol": 0.84}], "agreement": {"margin": 0.1, "all methods": {"on_each_member's_sign": {"agree": 3, "disagree": 0}, "on_each_pair's_order": {"agree": 3, "disagree": 0}}, "HSE06 against r²SCAN": {"on_each_member's_sign": {"agree": 3, "disagree": 0}, "on_each_pair's_order": {"agree": 3, "disagree": 0}, "mean_difference": 0.113, "mean_absolute_difference_as_percent_of_the_mean_size": 4.6, "mean_absolute_difference_in_changes_between_members_as_percent_of_their_mean_size": 5.6}, "PBEsol against r²SCAN": {"on_each_member's_sign": {"agree": 3, "disagree": 0}, "on_each_pair's_order": {"agree": 3, "disagree": 0}, "mean_difference": -0.163, "mean_absolute_difference_as_percent_of_the_mean_size": 6.7, "mean_absolute_difference_in_changes_between_members_as_percent_of_their_mean_size": 6.8}}}]}